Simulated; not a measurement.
{"formula": "Na2Ag2UTe4", "space_group": "C2/m", "property": "electric field gradients and quadrupole couplings", "method": {"name": "r²SCAN+rVV10", "program": "dft", "known_error": "In our tests on 74 crystals, none a known magnet or with a U, 83 quadrupole couplings lay typically 10% from the measured ones, but small ones can be far off, and in four salts with nearly degenerate d orbitals Fe's Mössbauer splittings were mostly 1.6 to 3 times too large."}, "notes": ["The gradients are for atoms at rest. Vzz is the tensor's principal value of largest size. A coupling is the size of eQVzz/h, for the isotope's tabulated quadrupole moment Q (Stone, IAEA, INDC(NDS)-0833, 2021). A site's number counts its element's sites in the structure's order.", "Spin–orbit coupling is left out, which can move the gradients at and beside U and Te. In our tests it moved some heavy elements' by next to nothing, and Bi's in Bi₂Se₃ by over half.", "The gradients are those of the magnetic state, whose order, uneven filling of the orbitals or slight distortion can give a site a gradient or an asymmetry that the structure's symmetry forbids. Where it makes a site's atoms differ, the largest is given. An NQR line leaves out the hyperfine field of that order, which would split it.", "The remaining notes are on the crystal's structure and ground state.", "A partly filled 5f shell has several states in r²SCAN, and a calculation can end in one that is up to 0.1 eV per atom above the lowest, with another gap and another ranking of the magnetic orders. In our tests, r²SCAN's volumes for metals with moments on uranium ran from 4% too small to 7% too large.", "DFT can miss strong correlation in the 5f bands of uranium, so the real states at the Fermi level may be quite different.", "r²SCAN+rVV10 can give a metal moments that are too large, or that the real one lacks, and can choose the wrong order."], "caution": "Some of these results are doubtful; see the notes after them.", "values": {"sites": {"Na": {"Vzz_1e21_V_per_m2": 0.48, "asymmetry": 0.24, "Vzz_axis": "towards a neighbouring Te", "isotope": "23Na", "quadrupole_coupling_size_MHz": 1.22, "highest_NQR_line_MHz": 0.613}, "Ag": {"Vzz_1e21_V_per_m2": 1.49, "asymmetry": 0.8}, "U": {"Vzz_1e21_V_per_m2": null}, "Te1": {"Vzz_1e21_V_per_m2": 16.7, "asymmetry": 0.77}, "Te2": {"Vzz_1e21_V_per_m2": 13.0, "asymmetry": 0.56}}}, "structure": {"cell": {"a": 15.808, "b": 4.402, "c": 8.14, "beta": 115.1}, "sites": [["Na", "4i", 0.1309, 0, 0.5724], ["Ag", "4i", 0.3123, 0, 0.0035], ["U", "2a", 0, 0, 0], ["Te", "4i", 0.2121, 0, 0.2338], ["Te", "4i", 0.5026, 0, 0.7377]], "relaxed_in": "r²SCAN+rVV10", "starting_structure": "a calculated one from the Alexandria database"}, "ground_state": {"method": "r²SCAN+rVV10", "program": "dft", "energy_above_hull_meV_per_atom": 0, "magnetic_order": "antiferromagnetic"}, "notes_on_the_results": {"notes": ["In 10²¹ V/m², Vzz comes out as +12.2 (asymmetry 0.37) at U. That isn't given as a value, since the f shell may be partly filled, and this calculation can't be relied on for which of its orbitals are filled.", "At Ag, Te1 and Te2, a coarser mesh of k-points may change the gradient by up to a quarter, or by 0.04 × 10²¹ V/m² where it is small.", "Where the asymmetry is near 1, Vzz's sign and axis say little.", "The remaining notes are on the crystal's structure and ground state.", "The ground state's moments on uranium are the spins alone, without the orbital moments that spin–orbit coupling brings. The real moments on uranium, and their order, may be quite different, and in many such metals they vanish."]}, "run_times": {"this_property": ["r²SCAN+rVV10 single point with electric field gradients, 2 runs (18 atoms, spin-polarised): 9.2 min (384 k-points) and 9.4 min (225 k-points) on 16 vCPUs (Intel Xeon)."]}}